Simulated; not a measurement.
{"formula": "SrCrO4", "space_group": "P2_1/c", "property": "Seebeck coefficient against doping and temperature", "of": {"carriers": "electrons"}, "method": {"name": "Boltzmann equation at a constant relaxation time, on r²SCAN's bands with spin–orbit coupling", "program": "The DFT code and BoltzTraP2 26.3.1", "known_error": "In our only tests with gaps over 1 eV in r²SCAN, on three oxides and TiCoSb, whose gaps reach 2.2 eV, it fell short of all 14 measured coefficients, typically by a third."}, "notes": ["BoltzTraP2 interpolated the bands from 88 k-points that symmetry leaves distinct, and misses further points near the edges by about 3 meV.", "Each mass is that of one parabolic band with as many electrons and the same conductivity or Seebeck coefficient.", "The values without an axis are for grains of all orientations side by side. In so low a symmetry the axes are the conductivity's principal ones, which are found anew at each doping and temperature.", "While one sign of carrier conducts, the coefficient depends on how the relaxation time changes with energy, and not on its length. The second set of values has scattering in proportion to the density of states, which in doped crystals missed measurements by more, nearly always falling short, and sometimes had the wrong sign.", "Doping only moves the Fermi level in the static crystal's bands, which is crude at 10²¹ per cm³. Phonon drag and polarons are left out, and whether the crystal can be so doped or so heated isn't calculated.", "The remaining notes are on the crystal's structure and ground state.", "In a chromate or an alkali metal's vanadate, the gap in r²SCAN can be too wide, as four were by 15 to 23% in our tests."], "caution": "Some of these results are doubtful; see the notes after them.", "values": {"net_doping_per_cm3": [1e+18, 1e+19, 1e+20, 1e+21], "seebeck_coefficient_microvolt_per_K": {"300 K": [-824, -625, -427, -229], "600 K": [-866, -668, -469, -270], "900 K": [-887, -689, -490, -291]}, "seebeck_coefficient_with_scattering_by_density_of_states_microvolt_per_K": {"300 K": [-805, -606, -408, -213], "600 K": [-861, -662, -464, -265], "900 K": [-887, -689, -490, -291]}, "seebeck_coefficient_by_axis_microvolt_per_K": {"best conducting": {"300 K": [-819, -621, -422, -223], "600 K": [-858, -660, -461, -261], "900 K": [-882, -683, -485, -286]}, "second": {"300 K": [-818, -619, -421, -222], "600 K": [-859, -661, -462, -263], "900 K": [-881, -682, -484, -284]}, "third": {"300 K": [-841, -643, -444, -248], "600 K": [-887, -688, -490, -290], "900 K": [-901, -703, -504, -304]}}, "conductivity_over_relaxation_time_1e18_per_ohm_m_s": {"300 K": [0.0029, 0.029, 0.29, 2.7], "600 K": [0.002, 0.02, 0.19, 1.9], "900 K": [0.0015, 0.015, 0.14, 1.4]}, "conductivity_over_relaxation_time_by_axis_1e18_per_ohm_m_s": {"best conducting": {"300 K": [0.0037, 0.037, 0.37, 3.5], "600 K": [0.0024, 0.024, 0.24, 2.3], "900 K": [0.0017, 0.017, 0.17, 1.7]}, "second": {"300 K": [0.0029, 0.029, 0.29, 2.7], "600 K": [0.0019, 0.018, 0.18, 1.8], "900 K": [0.0013, 0.013, 0.13, 1.3]}, "third": {"300 K": [0.002, 0.02, 0.2, 1.9], "600 K": [0.0016, 0.016, 0.16, 1.6], "900 K": [0.0013, 0.013, 0.13, 1.3]}}, "fermi_level_above_the_conduction_band_bottom_eV": {"300 K": [-0.2, -0.14, -0.08, -0.02], "600 K": [-0.44, -0.32, -0.2, -0.08], "900 K": [-0.7, -0.52, -0.34, -0.16]}, "conductivity_mass_in_electron_masses": {"300 K": [9.8, 9.8, 9.9, 10], "600 K": [14, 14, 14, 15], "900 K": [19, 19, 19, 20]}, "seebeck_mass_in_electron_masses": {"300 K": [13, 13, 13, 12], "600 K": [9.0, 9.0, 8.9, 8.6], "900 K": [7.0, 7.0, 7.0, 6.8]}, "highest_power_factor_over_relaxation_time_1e10_W_per_m_K2_s": {"300 K": 14, "600 K": 14, "900 K": 12}, "doping_at_that_power_factor_per_cm3": {"300 K": 1e+21, "600 K": 1e+21, "900 K": 1e+21}, "seebeck_coefficient_at_that_power_factor_microvolt_per_K": {"300 K": -229, "600 K": -270, "900 K": -291}, "gap_of_these_bands_eV": 3.12}, "structure": {"cell": {"a": 6.734, "b": 7.392, "c": 8.595, "beta": 126.57}, "sites": [["Sr", "4e", 0.1709, 0.1578, 0.2731], ["Cr", "4e", 0.3119, 0.6652, 0.1971], ["O", "4e", 0.1199, 0.6618, 0.6197], ["O", "4e", 0.2003, 0.5046, 0.2568], ["O", "4e", 0.33, 0.6019, 0.0238], ["O", "4e", 0.4071, 0.2202, 0.1217]], "relaxed_in": "r²SCAN", "starting_structure": "a measured one from the Crystallography Open Database"}, "ground_state": {"method": "r²SCAN", "program": "dft", "energy_above_hull_meV_per_atom": 0, "magnetic_order": "none"}, "notes_on_the_results": {"notes": ["The electrons are so heavy that they may hop rather than move in bands, which the calculation assumes.", "The bands have a gap of 3.12 eV, against a gap of 3.12 eV without spin–orbit coupling.", "Within 0.3 eV of their bottom, the conduction bands have minima at a point near k = (0.12, 0.19, 0.12) (one valley), at the zone-boundary point k = (0, 0, 0.5) (one valley, 0.02 eV higher), at the zone-boundary point k = (0, 0, 0.5) (one valley, shared by 2 bands, 0.04 eV higher), at the zone-boundary point k = (0.5, 0.5, 0) (one valley, shared by 2 bands, 0.09 eV higher) and further off at other points. Here k is in the reciprocal axes of the conventional cell. Valleys with a barrier of under 15 meV between them count as one.", "The highest power factor is sought among the dopings of 10¹⁷ to 10²¹ per cm³ that give the coefficient the carriers' own sign, and leave the Fermi level within 0.5 eV of the gap. At 300, 600 and 900 K it is still rising at one of those limits."]}, "run_times": {"this_property": ["r²SCAN+SOC single point with band energies, 2 runs (24 atoms, 36 k-points): 36 s (bands at 44 k-points) and 58 s (bands at 84 k-points) on 16 vCPUs (AMD EPYC).", "BoltzTraP2, band interpolation and Boltzmann transport (24 atoms, 23 bands, 88 irreducible k-points): 6 s on 4 vCPUs (AMD EPYC).", "BoltzTraP2, band interpolation and search for valleys (24 atoms, 23 bands, 88 irreducible k-points): 3 s on 4 vCPUs (AMD EPYC).", "Together these used 26 vCPU-minutes."]}}